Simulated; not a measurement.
{"series": "The resistance of grain boundaries in Mo (bcc): the misorientation of the (310) twin, on other planes through [001]", "what_changes": "the plane's inclination to (310). A member keeps its usual name, which may be another description of the same boundary.", "about": "These values are gathered from the members' own records, and the series may have further members that aren't given here. A pair of members is compared in the methods that have both. The methods disagree on it if two put it in opposite orders, each by more than any stated margin, and it's otherwise too close to tell if one is within that margin. Signs are counted likewise. A percentage is null where the mean size is within the margin. Agreement between methods doesn't show that they're right.", "quantities": [{"quantity": "the specific resistance at 300 K, in fΩ m²", "methods_and_checks": ["Landauer transmission from plane-wave DFT, in r²SCAN, PBEsol and LAK (the meta-GGA of Lebeda, Aschebrock and Kümmel), across one flat, ordered boundary that r²SCAN relaxed from potentials' proposals. The resistance leaves out the perfect crystals' ballistic one. This method missed its lab check. As a share of what measured polycrystals show for each boundary crossed, which is itself uncertain by up to twofold, the median resistance of clean coincidence boundaries was about 90% in Al, 20% in Cu and 20% in Ni. Against less certain measurements it was about 50% in Au and 80% in Mo. Aluminium's coherent twin resisted 9 times as much as in its one measurement, in each of two programs. Earlier studies by this method missed too, as real boundaries in bulk metals resisted more than the calculated ones."], "members": [{"member": "Σ5 (310)[001] symmetric tilt boundary, at 0°", "r²SCAN": 0.666, "PBEsol": 0.636, "LAK": 0.703}, {"member": "Σ5 (11 7 0)/(13 1 0)[001] asymmetric tilt boundary, at 14.0°", "note": "In the transmission's longer slab r²SCAN leaves a force of 0.15 eV/Å on a relaxed atom.", "r²SCAN": 0.882, "PBEsol": 0.843, "LAK": 0.928}, {"member": "Σ5 (430)/(100)[001] asymmetric tilt boundary, at 18.4°", "note": "In the transmission's longer slab r²SCAN leaves a force of 0.13 eV/Å on a relaxed atom.", "r²SCAN": 0.943, "PBEsol": 0.902, "LAK": 0.997}, {"member": "Σ5 (110)/(7-10)[001] asymmetric tilt boundary, at 26.6°", "r²SCAN": 1.06, "PBEsol": 1.01, "LAK": 1.12}, {"member": "Σ5 (210)[001] symmetric tilt boundary, at 45°", "r²SCAN": 0.947, "PBEsol": 0.909, "LAK": 0.991}], "agreement": {"margin": 0.02, "all methods": {"on_each_member's_sign": {"agree": 5, "disagree": 0}, "on_each_pair's_order": {"agree": 9, "disagree": 0, "too_close_to_tell": 1}}, "PBEsol against r²SCAN": {"on_each_member's_sign": {"agree": 5, "disagree": 0}, "on_each_pair's_order": {"agree": 9, "disagree": 0, "too_close_to_tell": 1}, "mean_difference": -0.0396, "mean_absolute_difference_as_percent_of_the_mean_size": 4.4, "mean_absolute_difference_in_changes_between_members_as_percent_of_their_mean_size": 5.0}, "LAK against r²SCAN": {"on_each_member's_sign": {"agree": 5, "disagree": 0}, "on_each_pair's_order": {"agree": 9, "disagree": 0, "too_close_to_tell": 1}, "mean_difference": 0.0482, "mean_absolute_difference_as_percent_of_the_mean_size": 5.4, "mean_absolute_difference_in_changes_between_members_as_percent_of_their_mean_size": 6.6}}}]}